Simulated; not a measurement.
{"formula": "ZnOs2O6", "space_group": "P4_2/mnm", "property": "band gap", "method": {"name": "HSE06, without phonons or spin–orbit coupling", "program": "dft", "known_error": "In our one test on a magnet of a 4d or 5d metal HSE06's gap was about 2 eV wider than the measured one, and in 44 magnetic insulators of 3d metals it missed by 0.7 eV on average."}, "notes": ["HSE06 with spin–orbit coupling isn't set up here for magnets.", "Spin–orbit coupling, which is left out, may change this gap.", "The remaining notes are on the crystal's structure and ground state.", "The ground state's two gaps alone don't show whether spin–orbit coupling has inverted the bands.", "The magnetic orders were compared without spin–orbit coupling, which is strong on Os, and can change which is lowest.", "r²SCAN can choose the wrong magnetic order, or give one to a crystal that really has none."], "caution": "Some of these results are doubtful; see the notes after them.", "values": {"band_gap_eV": 1.48, "gap_type": "direct", "valence_top_at": "A", "conduction_bottom_at": "A", "least_direct_gap_eV": 1.48, "band_gap_with_spin_orbit_eV": null}, "structure": {"cell": {"a": 4.603, "c": 9.201}, "sites": [["Zn", "2a", 0, 0, 0], ["Os", "4e", 0, 0, 0.3297], ["O", "4f", 0.3177, 0.3177, 0], ["O", "8j", 0.2982, 0.2982, 0.3238]], "relaxed_in": "r²SCAN", "starting_structure": "a guess, made by putting other elements into another crystal's structure, and relaxing or resizing it with learned potentials"}, "ground_state": {"method": "r²SCAN", "program": "dft", "energy_above_hull_meV_per_atom": 0, "band_gap_eV": 0.23, "band_gap_with_spin_orbit_eV": 0.2, "magnetic_order": "antiferromagnetic"}, "notes_on_the_results": {"notes": ["HSE06 can hold up moments and open a false gap in a compound of a 4d or 5d metal that is really a metal, as many ruthenates and molybdates are.", "The remaining notes are on the crystal's structure and ground state.", "Against the structure on which the magnetic orders were first compared, the lowest one's relaxation strains the crystal by up to 1.2%."]}, "run_times": {"this_property": ["HSE06 single point with band energies (18 atoms, 75 k-points, bands at 9 k-points, spin-polarised): 1.8 min on 16 vCPUs (Intel Xeon)."]}}